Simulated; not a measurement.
{"formula": "CdS", "space_group": "P6_3mc", "property": "doping limits", "method": {"name": "r²SCAN+rVV10 supercells of the charged native defects, at one k-point, corrected for their size, and set against HSE06's band edges", "program": "VASP 6.6.1, with our DFT code for the band edges and the permittivity, and pydefect 0.10.1 for the correction", "known_error": "Where two crystals' limits differed by 0.75 eV or more, the one with the lower value had reached the higher measured carrier density in 26 of 26 p-type pairs, mostly against three oxides, and 36 of 47 n-type ones, and in wide gaps the limits can be too hopeful by 0.7 eV or more."}, "notes": ["The limits are from vacancies of Cd and S; interstitial Cd and S; the antisites S on Cd and Cd on S. Net charges are in brackets, with any spin. With its electrons paired, each is taken at its usual charges, or, if it has none, at growing charges of both signs, up to one that is too great for it, and beyond 4 only as far as its ions' full charges lead. Unpaired electrons are tried where one of those states has a level for them. A listed state needn't be the defect's stable one anywhere in the gap, and at a high charge may include carriers that the host traps beside it. The supercell has 56 atoms, and its images lie 11.0 Å apart. There, at one mean-value k-point, away from Γ, VASP relaxed 42 defect structures with PBEsol, and then, with r²SCAN+rVV10, each defect's best at each charge that it held. A relaxation stops, often at its first step in the second functional, once it is predicted to gain under 4 meV more in the first or 8 meV in the second, and that gain is counted. One that runs out of steps may have up to 50 meV left. The size correction (after Kumagai and Oba) uses a static permittivity of 8.7 to 9.0 by axis.", "A limit is the Fermi level at which the first of these native defects costs nothing, and says nothing of whether a dopant dissolves or is shallow.", "The remaining notes are on the crystal's structure and ground state.", "A crystal with this formula and space group has been made, but this one began from another, predicted structure, and needn't have the same arrangement of atoms.", "The gap in r²SCAN+rVV10 is typically 20 to 30% too narrow, by our tests."], "values": {"host_band_gap_eV": 2.18, "p_type_limit_above_valence_band_eV": -0.09, "n_type_limit_below_conduction_band_eV": -0.87, "growth_for_these_limits": "the best for each doping"}, "structure": {"cell": {"a": 4.141, "c": 13.489}, "sites": [["Cd", "2a", 0, 0, 0], ["Cd", "2b", "1/3", "2/3", 0.2502], ["S", "2a", 0, 0, 0.188], ["S", "2b", "1/3", "2/3", 0.4382]], "relaxed_in": "r²SCAN+rVV10", "starting_structure": "a calculated one from the Alexandria database"}, "ground_state": {"method": "r²SCAN+rVV10", "program": "our DFT code", "energy_above_hull_meV_per_atom": 0, "magnetic_order": "none"}, "notes_on_the_results": {"notes": ["Aligned by the mean electrostatic potential, HSE06's valence-band top lies 0.37 eV below r²SCAN+rVV10's, and its conduction-band bottom 0.26 eV above r²SCAN+rVV10's, whose gap is 1.55 eV with the supercell's settings. The chemical potentials are bounded by the crystal's competing phases, calculated in our DFT code with r²SCAN+rVV10 at 0 K. Any lower form of its own formula is ignored.", "p-type limit: −0.09 eV, counted from the valence-band top into the gap, and so inside the band. Only with the Fermi level there would interstitial Cd (2+) cost nothing. By HSE06's edges that is too near the edge to tell whether p-type doping is hindered. This is in the growth that favours p-type doping most, with chemical potentials, counted from the elements at 0 K, of −1.57 eV for Cd and 0.00 eV for S, in equilibrium with elemental S.", "In that growth, with the Fermi level at the valence-band top, the formation energies, in the order in which the donors would pin it, are 0.18 eV for interstitial Cd (2+), 0.73 eV for the S vacancy (2+), 2.28 eV for Cd on S (4+), 1.18 eV for S on Cd (2+), 2.31 eV for Cd on S (3+, spin 1/2), 2.40 eV for Cd on S (2+), 1.35 eV for S on Cd (+, spin 1/2) and 4.09 eV for Cd on S (+, spin 1/2). Interstitial Cd (2+) has 4 S at 2.53 Å.", "n-type limit: −0.87 eV, counted from the conduction-band bottom into the gap, and so inside the band. Only with the Fermi level there would the Cd vacancy (2−) cost nothing. This is in the growth that favours n-type doping most, with chemical potentials, counted from the elements at 0 K, of 0.00 eV for Cd and −1.57 eV for S, in equilibrium with elemental Cd.", "In that growth, with the Fermi level at the conduction-band bottom, the formation energies, in the order in which the acceptors would pin it, are 1.74 eV for the Cd vacancy (2−), 1.95 eV for the S vacancy (2−), 1.52 eV for the S vacancy (−, spin 1/2), 3.19 eV for interstitial S (2−), 3.55 eV for Cd on S (2−), 2.87 eV for Cd on S (−, spin 1/2), 2.88 eV for the Cd vacancy (−, spin 1/2) and 3.62 eV for interstitial S (−, spin 1/2). Where a defect costs more at a greater charge, by these energies it never takes that charge with the Fermi level in the gap. Around the Cd vacancy (2−), its 4 nearest S (at first 2.53 Å away) move about 0.2 Å inwards.", "S on Cd (4+) and S on Cd (3+) are left out, since each doesn't hold that charge here, and takes electrons from the valence band or from distant atoms. Cd on S (4−) and Cd on S (3−) are left out, since each doesn't hold that charge here, and gives electrons to the conduction band or to distant atoms. Whether a defect holds a charge was tested only in PBEsol or r²SCAN, so a state that is left out might be held with the Fermi level between r²SCAN's band edge and HSE06's. Both limits lie beyond r²SCAN's own band edges, so such a state could pin the Fermi level sooner. Far inside a band, a charge state that wasn't calculated can form first. So may one that the defect doesn't hold at the band's edge. Such a limit can therefore be too hopeful, by up to about 1 eV."]}, "run_times": {"this_property": ["Our DFT code, r²SCAN single point, 2 runs (8 atoms): 5 s (72 k-points) and 13 s (243 k-points) on 4 vCPUs (AMD EPYC).", "Our DFT code, r²SCAN single point with band energies, 3 runs (8 atoms): from 8 s (72 k-points, bands at 46 k-points) to 10 s (147 k-points, bands at 4 k-points) on 4 vCPUs (AMD EPYC), summing to 27 s.", "Our DFT code, HSE06 single point (8 atoms, 72 k-points): 27 s on 16 vCPUs (AMD EPYC).", "Our DFT code, r²SCAN DFPT Γ-point phonons, permittivity and Born charges with their ground state (8 atoms, 98 k-points, 300-point k-mesh for the density and further k-points of its own for the field's response): 65 s on 16 vCPUs (AMD EPYC).", "pydefect, finite-size charge corrections, 58 runs: 2 to 4 s each on 4 vCPUs, summing to 2.5 min.", "Its runs, timed or not, include those on the perfect crystal, and any on an element, but not those behind its hull of competing phases."]}}